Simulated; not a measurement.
{"formula": "HfCuZn2", "space_group": "Cmcm", "property": "plasma frequency and Fermi velocity", "method": {"name": "r²SCAN", "program": "The DFT code and BoltzTraP2 26.3.1", "known_error": "In our tests on 28 metals, its plasma frequencies missed the measured ones by 13% in the median and were mostly too high, most of all in the magnets Fe and FeSn, at 1.7 and 2.6 times the measured."}, "notes": ["BoltzTraP2 interpolated the bands from 308 irreducible k-points. The sums over the Fermi surface are at 300 K, without spin–orbit coupling. The plasma frequency is Drude's, unscreened. All electrons are taken to have one mean free path λ, which isn't calculated. Correlations that make electrons heavier are left out."], "values": {"plasma_frequency_eV": 4.27, "rms_fermi_velocity_1e5_m_per_s": 5.03, "resistivity_times_mean_free_path_1e-16_ohm_m2": 14.3, "lowest_plasma_frequency_eV": 3.73, "highest_plasma_frequency_eV": 4.64, "resistivity_times_mean_free_path_along_best_axis_1e-16_ohm_m2": 12.7, "resistivity_times_mean_free_path_along_worst_axis_1e-16_ohm_m2": 17.4}, "structure": {"cell": {"a": 4.085, "b": 9.366, "c": 6.306}, "sites": [["Hf", "4c", 0, 0.0806, 0.25], ["Cu", "4c", 0, 0.793, 0.25], ["Zn", "8f", 0, 0.3707, 0.0528]], "relaxed_in": "r²SCAN", "starting_structure": "a calculated one from the Alexandria database"}, "ground_state": {"method": "r²SCAN", "program": "dft", "energy_above_hull_meV_per_atom": 23, "magnetic_order": "none"}, "notes_on_the_results": {"notes": ["The plasma frequency is 4.64 eV along a, 4.38 along b and 3.73 along c, with a root mean square of 4.27. On their own k-mesh, these sums have 0.42 states per eV and atom at the Fermi level.", "The resistivity times λ is 12.7 × 10⁻¹⁶ Ω m² along a, 13.7 along b and 17.4 along c, with a harmonic mean of 14.3."]}, "run_times": {"this_property": ["r²SCAN single point with band energies (8 atoms, 480 k-points, bands at 120 k-points): 26 s on 4 vCPUs (AMD EPYC).", "r²SCAN single point with band energies, 2 runs (8 atoms, 480 k-points): 12 s (bands at 308 k-points) and 14 s (bands at 320 k-points) on 16 vCPUs (AMD EPYC).", "BoltzTraP2, band interpolation and Boltzmann transport, 2 runs (8 atoms, 7 bands): 5 s (308 irreducible k-points) and 7 s (120 irreducible k-points) on 4 vCPUs (AMD EPYC).", "Together these used 9.5 vCPU-minutes."]}}